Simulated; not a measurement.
{"formula": "Cs2HfSeS2", "space_group": "Cmcm", "property": "refractive index and optical absorption", "method": {"name": "r²SCAN+rVV10 by independent particles, moved to HSE06's gap, without excitons, local fields, phonons or spin–orbit coupling", "program": "dft", "known_error": "In our tests on 54 crystals with direct gaps over 1.2 eV, it missed the refractive index measured below the gap by 3% on average, while Abbe numbers were about a quarter too high, and absorption near the edge was often only half the measured."}, "notes": ["The onsets share the error of HSE06's gap. In our tests on 150 semiconductors to which it gave 1 to 4 eV, HSE06 missed the measured gap by 0.3 eV on average, and was up to about 1 eV too narrow in ionic ones.", "Coordinates of k are in the reciprocal axes of the conventional cell.", "The remaining notes are on the crystal's structure and ground state.", "The gap in r²SCAN+rVV10 is typically 20 to 30% too narrow, by our tests."], "structure": {"cell": {"a": 12.585, "b": 9.428, "c": 6.8}, "sites": [["Cs", "8g", 0.1582, 0.1675, 0.25], ["Hf", "4c", 0, 0.5763, 0.25], ["Se", "4c", 0, 0.8393, 0.25], ["S", "8e", 0.3658, 0, 0]], "relaxed_in": "r²SCAN+rVV10", "starting_structure": "a guess, made by putting other elements into another crystal's structure, and relaxing or resizing it with learned potentials"}, "values": {"refractive_index_at_long_wavelengths": 2.12, "electronic_permittivity": 4.5, "refractive_index_at_589_nm": 2.24, "refractive_index_at_589_nm_by_polarisation": {"along a": 2.15, "along b": 2.22, "along c": 2.35}, "birefringence_at_long_wavelengths": 0.118, "birefringence_at_589_nm": 0.199, "abbe_number": 10, "onset_of_direct_absorption_at_1_per_μm_eV": 2.84, "onset_above_band_gap_eV": 0.05, "onset_of_direct_absorption_at_10_per_μm_eV": 3.06, "direct_absorption_at_589_nm_per_μm": 0, "efficiency_of_an_ideal_solar_cell_0.5_μm_thick_by_direct_absorption_percent": 6.5}, "ground_state": {"method": "r²SCAN+rVV10", "program": "dft", "energy_above_hull_meV_per_atom": 0, "magnetic_order": "none"}, "notes_on_the_results": {"notes": ["Every transition is moved up by 0.56 eV, which makes the least direct gap 2.79 eV, as in HSE06. That is also its band gap.", "The transition across r²SCAN+rVV10's least direct gap, at the zone-boundary point k = (1, 0, 0), is weak: its Kane energy 2|p|²/m is 0.66 eV, as a mean over polarisations (0.00 along a, 0.00 along b and 2.0 along c). The first transition at that point whose mean Kane energy is 1 eV or more lies 0.37 eV higher.", "Some polarisation reaches 1 per μm at 2.80 eV, and at 3.99 eV all of them do, a spread of 1.19 eV. By axis, it is first reached at 3.13 eV along a, 3.99 eV along b and 2.80 eV along c.", "Up to 10 eV, the mean ε₂, smoothed by 0.1 eV, has peaks of 1.5 at 3.2 eV, 5.7 at 4.9 eV and 5.1 at 7.7 eV.", "Sunlight (AM1.5G) offers 3.2 mA/cm² above the band gap of 2.79 eV, of which a film 500 nm thick on a mirror, with no reflection at its front, absorbs 2.9. With only the radiative loss of a perfect absorber with that gap, a film's efficiency would be 6.5%."]}, "run_times": {"this_property": ["HSE06 single point with band energies (12 atoms, 36 k-points, bands at 3 k-points): 71 s on 16 vCPUs (Intel Xeon).", "r²SCAN+rVV10 single point with independent-particle optics (12 atoms, 36 k-points, 152 bands, k·p interpolation between the k-points): 56 s on 4 vCPUs (AMD EPYC).", "r²SCAN+rVV10 single point with independent-particle optics (12 atoms, 36 k-points, 1 k-point for the optics, 35 empty bands): 35 s on 4 vCPUs (Intel Xeon).", "Together these used 25 vCPU-minutes."]}}